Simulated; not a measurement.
{"material": "amorphous Si₀.₈Ta₀.₂O₁.₈N₀.₂ on GaN", "family": "amorphous insulators on GaN and silicon carbide", "design": {"channel": "GaN", "host": "Si", "guest": "Ta", "share": 0.2, "nitrogen": 0.1}, "what": "one periodic stack of amorphous Si₀.₈Ta₀.₂O₁.₈N₀.₂ and GaN(0001), with two interfaces", "formula": "Ga120Ta8H18N130O78Si32", "method": "Quenched from the melt with the learned potential PET-MAD, and partly relaxed in r²SCAN with the channel's inner planes held. The barriers use this stack's line-up, HSE06 edges for the channel, and dielectric-dependent PBE0 edges for the vibrating glass. The channel is two mirrored halves, whose backs are capped with hydrogen and face each other across a gap.", "check_against_measurements": {"summary": "Barriers for holes were compared with 18 photoemission values from three groups, mostly of simple oxides on GaN. A change of insulator within one group's values was 0.63 eV off, against 1.03 eV for predicting no change, but among the metal oxides alone it was hardly better than predicting no change. Barriers for electrons failed the same check (1.6 eV off, no better than no change), and oxynitrides, the interface's own dipole and the other properties are unchecked.", "properties": {"barrier for holes": {"bar": "missed, with an error in a change of 0.63 eV, where 0.5 was allowed and predicting no change gives 1.03", "least_change_taken_as_resolved": "0.65 eV"}}, "failed": {"barrier for electrons": "an error in a change of 1.63 eV, against a bar of 0.50 and 1.60 for predicting no change"}}, "known_limit": "Against 12 measured cases on GaN and SiC, ten of this method's conduction edges were within about 0.8 eV, as often high as low. MgO's was about 3 eV too low, and that of an oxide of Al and Ti 1.5 eV too high. So a change in the barrier for electrons between insulators was no better than predicting none.", "caveats": ["By our own rule, a cell is partly crystallised if its cations' strongest Bragg peak is over half a perfect crystal's. Glassy ones have 0.15 to 0.4 of it, and some lie between.", "The hybrid's gaps of these glasses can miss those of real films by about 2 eV either way. Silica's is 9.9 eV against a measured 8.9 (Afanas'ev and Stesmans, 2000), and MgO's barriers on GaN are 2.3 eV for holes and 0.1 for electrons, against a measured 1.2 and 2.8 (Supardan and colleagues, 2019)."], "against_photoemission": "This very pair wasn't compared. In the check's SiO₂ on GaN, the barrier for holes is within 0.1 eV of the median of 2 series of measurements (whose values span 1.2 eV). Nitrogen moves the valence edge, and this design may miss by another amount.", "quench_ps": 13.8, "partly_crystallised": false, "strongest_bragg_peak_of_the_cations": 0.299, "barriers_ev": {"electrons": 2.47, "holes": 1.79}, "r2scan_gap_at_one_k_point_ev": 1.549, "largest_force_left_ev_angstrom": 0.075, "structure_from_learned_potential": {"lattice_angstrom": [[9.567, 5.524, 0.0], [-9.567, 5.524, 0.0], [0.0, 0.0, 47.523]], "sites_fractional": [["Ga", 0.9965, 0.502, 0.5836], ["Ga", 0.1709, 0.8364, 0.5918], ["Ga", 0.0021, 0.0003, 0.5843], ["Ga", 0.168, 0.3393, 0.5946], ["Ga", 0.3318, 0.6685, 0.5875], ["Ga", 0.3337, 0.1666, 0.5911], ["Ga", 0.4991, 0.5011, 0.5947], ["Ga", 0.6516, 0.8195, 0.5896], ["Ga", 0.5058, 0.9999, 0.5901], ["Ga", 0.6712, 0.335, 0.5906], ["Ga", 0.8388, 0.6667, 0.5911], ["Ga", 0.8317, 0.1653, 0.5869], ["N", 0.161, 0.6679, 0.5755], ["N", 0.3374, 0.0012, 0.5778], ["N", 0.1644, 0.1717, 0.5769], ["N", 0.3329, 0.4996, 0.5777], ["N", 0.4981, 0.8341, 0.5734], ["N", 0.5032, 0.3339, 0.578], ["N", 0.6692, 0.6604, 0.578], ["N", 0.828, 0.9927, 0.5781], ["N", 0.6675, 0.1687, 0.5757], ["N", 0.8314, 0.5008, 0.575], ["N", 0.0014, 0.8344, 0.5759], ["N", 0.0023, 0.3352, 0.5775], ["Ga", 0.1674, 0.6686, 0.5347], ["Ga", 0.3343, 0.0004, 0.5366], ["Ga", 0.1683, 0.1692, 0.5357], ["Ga", 0.3343, 0.4995, 0.5367], ["Ga", 0.5, 0.8341, 0.5343], ["Ga", 0.5007, 0.3341, 0.5369], ["Ga", 0.6662, 0.6643, 0.5367], ["Ga", 0.831, 0.9977, 0.5353], ["Ga", 0.665, 0.1668, 0.5352], ["Ga", 0.8313, 0.4999, 0.5346], ["Ga", 0.0001, 0.8318, 0.5351], ["Ga", 0.0021, 0.3332, 0.5353], ["N", 0.0, 0.5, 0.5223], ["N", 0.1667, 0.8333, 0.5223], ["N", 0.0, 0.0, 0.5223], ["N", 0.1667, 0.3333, 0.5223], ["N", 0.3333, 0.6667, 0.5223], ["N", 0.3333, 0.1667, 0.5223], ["N", 0.5, 0.5, 0.5223], ["N", 0.6667, 0.8333, 0.5223], ["N", 0.5, 0.0, 0.5223], ["N", 0.6667, 0.3333, 0.5223], ["N", 0.8333, 0.6667, 0.5223], ["N", 0.8333, 0.1667, 0.5223], ["Ga", 0.0, 0.5, 0.4811], ["Ga", 0.1667, 0.8333, 0.4811], ["Ga", 0.0, 0.0, 0.4811], ["Ga", 0.1667, 0.3333, 0.4811], ["Ga", 0.3333, 0.6667, 0.4811], ["Ga", 0.3333, 0.1667, 0.4811], ["Ga", 0.5, 0.5, 0.4811], ["Ga", 0.6667, 0.8333, 0.4811], ["Ga", 0.5, 0.0, 0.4811], ["Ga", 0.6667, 0.3333, 0.4811], ["Ga", 0.8333, 0.6667, 0.4811], ["Ga", 0.8333, 0.1667, 0.4811], ["N", 0.1667, 0.6667, 0.4676], ["N", 0.3333, 1.0, 0.4676], ["N", 0.1667, 0.1667, 0.4676], ["N", 0.3333, 0.5, 0.4676], ["N", 0.5, 0.8333, 0.4676], ["N", 0.5, 0.3333, 0.4676], ["N", 0.6667, 0.6667, 0.4676], ["N", 0.8333, 1.0, 0.4676], ["N", 0.6667, 0.1667, 0.4676], ["N", 0.8333, 0.5, 0.4676], ["N", 0.0, 0.8333, 0.4676], ["N", 1.0, 0.3333, 0.4676], ["Ga", 0.1667, 0.6667, 0.4264], ["Ga", 0.3333, 1.0, 0.4264], ["Ga", 0.1667, 0.1667, 0.4264], ["Ga", 0.3333, 0.5, 0.4264], ["Ga", 0.5, 0.8333, 0.4264], ["Ga", 0.5, 0.3333, 0.4264], ["Ga", 0.6667, 0.6667, 0.4264], ["Ga", 0.8333, 1.0, 0.4264], ["Ga", 0.6667, 0.1667, 0.4264], ["Ga", 0.8333, 0.5, 0.4264], ["Ga", 0.0, 0.8333, 0.4264], ["Ga", 1.0, 0.3333, 0.4264], ["N", 0.0, 0.5, 0.413], ["N", 0.1667, 0.8333, 0.413], ["N", 0.0, 0.0, 0.413], ["N", 0.1667, 0.3333, 0.413], ["N", 0.3333, 0.6667, 0.413], ["N", 0.3333, 0.1667, 0.413], ["N", 0.5, 0.5, 0.413], ["N", 0.6667, 0.8333, 0.413], ["N", 0.5, 0.0, 0.413], ["N", 0.6667, 0.3333, 0.413], ["N", 0.8333, 0.6667, 0.413], ["N", 0.8333, 0.1667, 0.413], ["Ga", 0.0, 0.5, 0.3718], ["Ga", 0.1667, 0.8333, 0.3718], ["Ga", 0.0, 0.0, 0.3718], ["Ga", 0.1667, 0.3333, 0.3718], ["Ga", 0.3333, 0.6667, 0.3718], ["Ga", 0.3333, 0.1667, 0.3718], ["Ga", 0.5, 0.5, 0.3718], ["Ga", 0.6667, 0.8333, 0.3718], ["Ga", 0.5, 0.0, 0.3718], ["Ga", 0.6667, 0.3333, 0.3718], ["Ga", 0.8333, 0.6667, 0.3718], ["Ga", 0.8333, 0.1667, 0.3718], ["N", 0.1667, 0.6667, 0.3583], ["N", 0.3333, 1.0, 0.3583], ["N", 0.1667, 0.1667, 0.3583], ["N", 0.3333, 0.5, 0.3583], ["N", 0.5, 0.8333, 0.3583], ["N", 0.5, 0.3333, 0.3583], ["N", 0.6667, 0.6667, 0.3583], ["N", 0.8333, 1.0, 0.3583], ["N", 0.6667, 0.1667, 0.3583], ["N", 0.8333, 0.5, 0.3583], ["N", 0.0, 0.8333, 0.3583], ["N", 1.0, 0.3333, 0.3583], ["H", 0.3333, 1.0, 0.3369], ["H", 0.1667, 0.1667, 0.3369], ["H", 0.3333, 0.5, 0.3369], ["H", 0.5, 0.8333, 0.3369], ["H", 0.6667, 0.6667, 0.3369], ["H", 0.6667, 0.1667, 0.3369], ["H", 0.8333, 0.5, 0.3369], ["H", 0.0, 0.8333, 0.3369], ["H", 1.0, 0.3333, 0.3369], ["Ga", 0.9855, 0.4944, 0.9998], ["Ga", 0.1672, 0.8327, 0.9984], ["Ga", 0.9914, 0.9964, 0.9995], ["Ga", 0.1653, 0.3438, 0.9981], ["Ga", 0.3399, 0.6672, 0.9981], ["Ga", 0.3345, 0.1715, 0.9991], ["Ga", 0.5205, 0.5068, 0.002], ["Ga", 0.669, 0.8463, 0.9985], ["Ga", 0.5021, 0.0072, 0.0049], ["Ga", 0.6784, 0.3348, 0.0004], ["Ga", 0.8385, 0.6673, 0.0004], ["Ga", 0.8302, 0.1835, 0.9965], ["N", 0.1665, 0.6624, 0.0104], ["N", 0.3283, 0.0026, 0.0137], ["N", 0.1638, 0.171, 0.01], ["N", 0.3431, 0.5007, 0.0118], ["N", 0.4989, 0.8352, 0.0136], ["N", 0.504, 0.3312, 0.0131], ["N", 0.676, 0.6829, 0.0137], ["N", 0.8327, 0.0103, 0.0127], ["N", 0.6683, 0.1677, 0.0168], ["N", 0.8332, 0.5049, 0.0161], ["N", 0.0052, 0.8366, 0.0138], ["N", 0.0002, 0.3376, 0.0134], ["Ga", 0.1665, 0.666, 0.0533], ["Ga", 0.3316, 0.0002, 0.0547], ["Ga", 0.1656, 0.1671, 0.0533], ["Ga", 0.3343, 0.4999, 0.0539], ["Ga", 0.5006, 0.8329, 0.0546], ["Ga", 0.5008, 0.3321, 0.0545], ["Ga", 0.669, 0.6701, 0.0547], ["Ga", 0.8327, 0.0018, 0.0535], ["Ga", 0.6686, 0.1674, 0.056], ["Ga", 0.8335, 0.5006, 0.0558], ["Ga", 0.001, 0.8338, 0.0544], ["Ga", 0.9988, 0.3328, 0.0542], ["N", 0.0, 0.5, 0.0681], ["N", 0.1667, 0.8333, 0.0681], ["N", 0.0, 0.0, 0.0681], ["N", 0.1667, 0.3333, 0.0681], ["N", 0.3333, 0.6667, 0.0681], ["N", 0.3333, 0.1667, 0.0681], ["N", 0.5, 0.5, 0.0681], ["N", 0.6667, 0.8333, 0.0681], ["N", 0.5, 0.0, 0.0681], ["N", 0.6667, 0.3333, 0.0681], ["N", 0.8333, 0.6667, 0.0681], ["N", 0.8333, 0.1667, 0.0681], ["Ga", 0.0, 0.5, 0.1093], ["Ga", 0.1667, 0.8333, 0.1093], ["Ga", 0.0, 0.0, 0.1093], ["Ga", 0.1667, 0.3333, 0.1093], ["Ga", 0.3333, 0.6667, 0.1093], ["Ga", 0.3333, 0.1667, 0.1093], ["Ga", 0.5, 0.5, 0.1093], ["Ga", 0.6667, 0.8333, 0.1093], ["Ga", 0.5, 0.0, 0.1093], ["Ga", 0.6667, 0.3333, 0.1093], ["Ga", 0.8333, 0.6667, 0.1093], ["Ga", 0.8333, 0.1667, 0.1093], ["N", 0.1667, 0.6667, 0.1228], ["N", 0.3333, 1.0, 0.1228], ["N", 0.1667, 0.1667, 0.1228], ["N", 0.3333, 0.5, 0.1228], ["N", 0.5, 0.8333, 0.1228], ["N", 0.5, 0.3333, 0.1228], ["N", 0.6667, 0.6667, 0.1228], ["N", 0.8333, 1.0, 0.1228], ["N", 0.6667, 0.1667, 0.1228], ["N", 0.8333, 0.5, 0.1228], ["N", 0.0, 0.8333, 0.1228], ["N", 1.0, 0.3333, 0.1228], ["Ga", 0.1667, 0.6667, 0.164], ["Ga", 0.3333, 1.0, 0.164], ["Ga", 0.1667, 0.1667, 0.164], ["Ga", 0.3333, 0.5, 0.164], ["Ga", 0.5, 0.8333, 0.164], ["Ga", 0.5, 0.3333, 0.164], ["Ga", 0.6667, 0.6667, 0.164], ["Ga", 0.8333, 1.0, 0.164], ["Ga", 0.6667, 0.1667, 0.164], ["Ga", 0.8333, 0.5, 0.164], ["Ga", 0.0, 0.8333, 0.164], ["Ga", 1.0, 0.3333, 0.164], ["N", 0.0, 0.5, 0.1774], ["N", 0.1667, 0.8333, 0.1774], ["N", 0.0, 0.0, 0.1774], ["N", 0.1667, 0.3333, 0.1774], ["N", 0.3333, 0.6667, 0.1774], ["N", 0.3333, 0.1667, 0.1774], ["N", 0.5, 0.5, 0.1774], ["N", 0.6667, 0.8333, 0.1774], ["N", 0.5, 0.0, 0.1774], ["N", 0.6667, 0.3333, 0.1774], ["N", 0.8333, 0.6667, 0.1774], ["N", 0.8333, 0.1667, 0.1774], ["Ga", 0.0, 0.5, 0.2186], ["Ga", 0.1667, 0.8333, 0.2186], ["Ga", 0.0, 0.0, 0.2186], ["Ga", 0.1667, 0.3333, 0.2186], ["Ga", 0.3333, 0.6667, 0.2186], ["Ga", 0.3333, 0.1667, 0.2186], ["Ga", 0.5, 0.5, 0.2186], ["Ga", 0.6667, 0.8333, 0.2186], ["Ga", 0.5, 0.0, 0.2186], ["Ga", 0.6667, 0.3333, 0.2186], ["Ga", 0.8333, 0.6667, 0.2186], ["Ga", 0.8333, 0.1667, 0.2186], ["N", 0.1667, 0.6667, 0.2321], ["N", 0.3333, 1.0, 0.2321], ["N", 0.1667, 0.1667, 0.2321], ["N", 0.3333, 0.5, 0.2321], ["N", 0.5, 0.8333, 0.2321], ["N", 0.5, 0.3333, 0.2321], ["N", 0.6667, 0.6667, 0.2321], ["N", 0.8333, 1.0, 0.2321], ["N", 0.6667, 0.1667, 0.2321], ["N", 0.8333, 0.5, 0.2321], ["N", 0.0, 0.8333, 0.2321], ["N", 1.0, 0.3333, 0.2321], ["H", 0.3333, 1.0, 0.2535], ["H", 0.1667, 0.1667, 0.2535], ["H", 0.3333, 0.5, 0.2535], ["H", 0.5, 0.8333, 0.2535], ["H", 0.6667, 0.6667, 0.2535], ["H", 0.6667, 0.1667, 0.2535], ["H", 0.8333, 0.5, 0.2535], ["H", 0.0, 0.8333, 0.2535], ["H", 1.0, 0.3333, 0.2535], ["O", 0.0507, 0.7362, 0.6754], ["O", 0.3698, 0.7306, 0.7192], ["O", 0.6208, 0.7239, 0.7373], ["O", 0.8919, 0.6565, 0.627], ["Si", 0.0909, 0.8008, 0.7065], ["O", 0.9999, 0.7909, 0.904], ["N", 0.6863, 0.1784, 0.7775], ["O", 0.4546, 0.3936, 0.824], ["Si", 0.0253, 0.6787, 0.7618], ["O", 0.4673, 0.4438, 0.6314], ["N", 0.6711, 0.8581, 0.957], ["O", 0.6073, 0.602, 0.7887], ["O", 0.7767, 0.7048, 0.9318], ["O", 0.9849, 0.4118, 0.6531], ["Si", 0.3827, 0.0595, 0.832], ["Ta", 0.7138, 0.2555, 0.8125], ["Ta", 0.7507, 0.7689, 0.7734], ["Si", 0.4668, 0.8032, 0.6359], ["Si", 0.5604, 0.4433, 0.7979], ["Si", 0.6735, 0.5416, 0.9391], ["Si", 0.9696, 0.9837, 0.7229], ["O", 0.9789, 0.6725, 0.8236], ["Si", 0.6994, 0.0524, 0.6465], ["O", 0.8866, 0.9575, 0.7526], ["Si", 0.8137, 0.8731, 0.6737], ["O", 0.4538, 0.5792, 0.6938], ["O", 0.0798, 0.5587, 0.9258], ["N", 0.5068, 0.4631, 0.9274], ["O", 0.5501, 0.1126, 0.832], ["N", 0.8749, 0.9629, 0.9117], ["O", 0.3792, 0.7148, 0.7775], ["O", 0.9572, 0.5261, 0.7778], ["O", 0.1562, 0.7839, 0.782], ["Si", 0.3737, 0.6652, 0.689], ["O", 0.0394, 0.3053, 0.9132], ["Si", 0.0078, 0.7836, 0.646], ["O", 0.2818, 0.503, 0.9122], ["O", 0.3218, 0.356, 0.7289], ["O", 0.2295, 0.8631, 0.9596], ["Si", 0.514, 0.7795, 0.9396], ["O", 0.4325, 0.1922, 0.7268], ["O", 0.6544, 0.0024, 0.7302], ["Si", 0.215, 0.2718, 0.7032], ["O", 0.1099, 0.3218, 0.6906], ["O", 0.5238, 0.0597, 0.9677], ["Si", 0.1491, 0.7579, 0.8163], ["O", 0.4391, 0.4991, 0.8723], ["N", 0.1868, 0.3504, 0.6346], ["N", 0.7098, 0.4365, 0.8075], ["O", 0.895, 0.2983, 0.8208], ["O", 0.4916, 0.3552, 0.7695], ["O", 0.265, 0.8942, 0.8337], ["O", 0.3118, 0.0039, 0.9052], ["Ta", 0.4863, 0.8418, 0.7485], ["Si", 0.9442, 0.9467, 0.8281], ["O", 0.1518, 0.4164, 0.9629], ["Si", 0.3695, 0.4565, 0.8412], ["O", 0.3532, 0.1138, 0.8027], ["O", 0.4084, 0.958, 0.7505], ["O", 0.2085, 0.026, 0.7583], ["Si", 0.2771, 0.1047, 0.887], ["Si", 0.6, 0.6249, 0.7096], ["O", 0.4053, 0.5988, 0.8243], ["N", 0.5532, 0.9779, 0.6273], ["O", 0.6581, 0.5194, 0.9727], ["O", 0.6489, 0.8963, 0.7778], ["Si", 0.2954, 0.6063, 0.803], ["O", 0.5508, 0.7306, 0.6216], ["O", 0.746, 0.3579, 0.6264], ["O", 0.3899, 0.6806, 0.9606], ["Si", 0.968, 0.9101, 0.8898], ["O", 0.5343, 0.7032, 0.9117], ["Si", 0.3266, 0.0326, 0.7366], ["O", 0.9049, 0.147, 0.9615], ["Si", 0.7233, 0.3072, 0.9376], ["Si", 0.322, 0.314, 0.643], ["O", 0.0703, 0.6826, 0.7296], ["Si", 0.2015, 0.0762, 0.7902], ["Ta", 0.8841, 0.1419, 0.9244], ["O", 0.9794, 0.8454, 0.7168], ["O", 0.8345, 0.1735, 0.6261], ["Ta", 0.9667, 0.642, 0.93], ["O", 0.2976, 0.1734, 0.6276], ["O", 0.7292, 0.1807, 0.6682], ["O", 0.3422, 0.1885, 0.9588], ["O", 0.2029, 0.6501, 0.822], ["O", 0.4644, 0.8826, 0.9246], ["N", 0.878, 0.6935, 0.7712], ["O", 0.9552, 0.2118, 0.7718], ["Si", 0.4611, 0.3468, 0.7362], ["O", 0.1761, 0.2057, 0.7897], ["O", 0.7181, 0.7157, 0.6859], ["Ta", 0.0658, 0.2768, 0.807], ["O", 0.5913, 0.4792, 0.7198], ["O", 0.7408, 0.9368, 0.6537], ["O", 0.1175, 0.1196, 0.7168], ["O", 0.1844, 0.4562, 0.7899], ["O", 0.9049, 0.8649, 0.8583], ["O", 0.9631, 0.0998, 0.8285], ["Ta", 0.769, 0.0791, 0.7623], ["Si", 0.8679, 0.5754, 0.7987], ["N", 0.7794, 0.479, 0.9248], ["O", 0.3571, 0.1392, 0.8575], ["O", 0.2299, 0.5704, 0.6728], ["O", 0.1466, 0.8727, 0.6277], ["O", 0.3122, 0.7256, 0.6224], ["O", 0.9392, 0.8811, 0.6546], ["O", 0.3123, 0.2812, 0.6767], ["O", 0.4662, 0.8006, 0.6698], ["O", 0.3293, 0.2445, 0.9051], ["O", 0.5502, 0.2378, 0.9296], ["Si", 0.8146, 0.8625, 0.9428], ["O", 0.2462, 0.936, 0.7092], ["Si", 0.4291, 0.2857, 0.9322], ["Si", 0.1292, 0.4113, 0.6618], ["Si", 0.1449, 0.452, 0.9308], ["O", 0.8106, 0.847, 0.809], ["O", 0.2028, 0.3511, 0.8392], ["O", 0.9604, 0.6626, 0.9678], ["Ta", 0.3882, 0.9847, 0.9403], ["Si", 0.4377, 0.538, 0.9049], ["O", 0.7529, 0.2013, 0.9174], ["Si", 0.8258, 0.3026, 0.6453], ["N", 0.7914, 0.3235, 0.97], ["O", 0.8675, 0.9855, 0.6988], ["O", 0.1146, 0.047, 0.8827], ["O", 0.9428, 0.9129, 0.9641], ["O", 0.0795, 0.9579, 0.8107]]}, "structure_after_r2scan": {"lattice_angstrom": [[9.567, 5.524, 0.0], [-9.567, 5.524, 0.0], [0.0, 0.0, 47.523]], "sites_fractional": [["Ga", 0.9962, 0.5017, 0.5843], ["Ga", 0.169, 0.8368, 0.592], ["Ga", 0.0014, 1.0, 0.5848], ["Ga", 0.1676, 0.3384, 0.5951], ["Ga", 0.3299, 0.667, 0.5877], ["Ga", 0.3331, 0.1663, 0.5914], ["Ga", 0.4979, 0.5, 0.5951], ["Ga", 0.6514, 0.8179, 0.5898], ["Ga", 0.5048, 0.9984, 0.5908], ["Ga", 0.6704, 0.3344, 0.5908], ["Ga", 0.8381, 0.6654, 0.5914], ["Ga", 0.8307, 0.1646, 0.5873], ["N", 0.1606, 0.6683, 0.5758], ["N", 0.3367, 0.0008, 0.5781], ["N", 0.1643, 0.1713, 0.5772], ["N", 0.3322, 0.4987, 0.5779], ["N", 0.4973, 0.8329, 0.5739], ["N", 0.5027, 0.3335, 0.5783], ["N", 0.6683, 0.659, 0.5781], ["N", 0.8273, 0.9925, 0.5782], ["N", 0.6665, 0.1674, 0.576], ["N", 0.8309, 0.4999, 0.5753], ["N", 0.0002, 0.8339, 0.5761], ["N", 0.0015, 0.3346, 0.5779], ["Ga", 0.1672, 0.6686, 0.5349], ["Ga", 0.3344, 0.0004, 0.5367], ["Ga", 0.1682, 0.1692, 0.5359], ["Ga", 0.3341, 0.4993, 0.5368], ["Ga", 0.4998, 0.834, 0.5346], ["Ga", 0.5007, 0.3341, 0.5371], ["Ga", 0.6661, 0.6639, 0.5368], ["Ga", 0.831, 0.9976, 0.5354], ["Ga", 0.6648, 0.1666, 0.5355], ["Ga", 0.8313, 0.4999, 0.5348], ["Ga", 0.9999, 0.8318, 0.5353], ["Ga", 0.0021, 0.3333, 0.5356], ["N", 0.0, 0.5, 0.5223], ["N", 0.1667, 0.8333, 0.5223], ["N", 0.0, 0.0, 0.5223], ["N", 0.1667, 0.3333, 0.5223], ["N", 0.3333, 0.6667, 0.5223], ["N", 0.3333, 0.1667, 0.5223], ["N", 0.5, 0.5, 0.5223], ["N", 0.6667, 0.8333, 0.5223], ["N", 0.5, 0.0, 0.5223], ["N", 0.6667, 0.3333, 0.5223], ["N", 0.8333, 0.6667, 0.5223], ["N", 0.8333, 0.1667, 0.5223], ["Ga", 0.0, 0.5, 0.4811], ["Ga", 0.1667, 0.8333, 0.4811], ["Ga", 0.0, 0.0, 0.4811], ["Ga", 0.1667, 0.3333, 0.4811], ["Ga", 0.3333, 0.6667, 0.4811], ["Ga", 0.3333, 0.1667, 0.4811], ["Ga", 0.5, 0.5, 0.4811], ["Ga", 0.6667, 0.8333, 0.4811], ["Ga", 0.5, 0.0, 0.4811], ["Ga", 0.6667, 0.3333, 0.4811], ["Ga", 0.8333, 0.6667, 0.4811], ["Ga", 0.8333, 0.1667, 0.4811], ["N", 0.1667, 0.6667, 0.4676], ["N", 0.3333, 1.0, 0.4676], ["N", 0.1667, 0.1667, 0.4676], ["N", 0.3333, 0.5, 0.4676], ["N", 0.5, 0.8333, 0.4676], ["N", 0.5, 0.3333, 0.4676], ["N", 0.6667, 0.6667, 0.4676], ["N", 0.8333, 1.0, 0.4676], ["N", 0.6667, 0.1667, 0.4676], ["N", 0.8333, 0.5, 0.4676], ["N", 0.0, 0.8333, 0.4676], ["N", 1.0, 0.3333, 0.4676], ["Ga", 0.1667, 0.6667, 0.4264], ["Ga", 0.3333, 1.0, 0.4264], ["Ga", 0.1667, 0.1667, 0.4264], ["Ga", 0.3333, 0.5, 0.4264], ["Ga", 0.5, 0.8333, 0.4264], ["Ga", 0.5, 0.3333, 0.4264], ["Ga", 0.6667, 0.6667, 0.4264], ["Ga", 0.8333, 1.0, 0.4264], ["Ga", 0.6667, 0.1667, 0.4264], ["Ga", 0.8333, 0.5, 0.4264], ["Ga", 0.0, 0.8333, 0.4264], ["Ga", 1.0, 0.3333, 0.4264], ["N", 0.0, 0.5, 0.413], ["N", 0.1667, 0.8333, 0.413], ["N", 0.0, 0.0, 0.413], ["N", 0.1667, 0.3333, 0.413], ["N", 0.3333, 0.6667, 0.413], ["N", 0.3333, 0.1667, 0.413], ["N", 0.5, 0.5, 0.413], ["N", 0.6667, 0.8333, 0.413], ["N", 0.5, 0.0, 0.413], ["N", 0.6667, 0.3333, 0.413], ["N", 0.8333, 0.6667, 0.413], ["N", 0.8333, 0.1667, 0.413], ["Ga", 0.0, 0.5, 0.3718], ["Ga", 0.1667, 0.8333, 0.3718], ["Ga", 0.0, 0.0, 0.3718], ["Ga", 0.1667, 0.3333, 0.3718], ["Ga", 0.3333, 0.6667, 0.3718], ["Ga", 0.3333, 0.1667, 0.3718], ["Ga", 0.5, 0.5, 0.3718], ["Ga", 0.6667, 0.8333, 0.3718], ["Ga", 0.5, 0.0, 0.3718], ["Ga", 0.6667, 0.3333, 0.3718], ["Ga", 0.8333, 0.6667, 0.3718], ["Ga", 0.8333, 0.1667, 0.3718], ["N", 0.1667, 0.6667, 0.3583], ["N", 0.3333, 1.0, 0.3583], ["N", 0.1667, 0.1667, 0.3583], ["N", 0.3333, 0.5, 0.3583], ["N", 0.5, 0.8333, 0.3583], ["N", 0.5, 0.3333, 0.3583], ["N", 0.6667, 0.6667, 0.3583], ["N", 0.8333, 1.0, 0.3583], ["N", 0.6667, 0.1667, 0.3583], ["N", 0.8333, 0.5, 0.3583], ["N", 0.0, 0.8333, 0.3583], ["N", 1.0, 0.3333, 0.3583], ["H", 0.3333, 1.0, 0.3369], ["H", 0.1667, 0.1667, 0.3369], ["H", 0.3333, 0.5, 0.3369], ["H", 0.5, 0.8333, 0.3369], ["H", 0.6667, 0.6667, 0.3369], ["H", 0.6667, 0.1667, 0.3369], ["H", 0.8333, 0.5, 0.3369], ["H", 0.0, 0.8333, 0.3369], ["H", 1.0, 0.3333, 0.3369], ["Ga", 0.9896, 0.4975, 0.0008], ["Ga", 0.1693, 0.8324, 0.9992], ["Ga", 0.9896, 0.9929, 0.9998], ["Ga", 0.164, 0.3406, 0.9982], ["Ga", 0.3404, 0.665, 0.9987], ["Ga", 0.333, 0.1695, 0.0001], ["Ga", 0.5193, 0.5038, 0.0022], ["Ga", 0.6684, 0.8435, 0.9985], ["Ga", 0.5019, 0.0053, 0.0051], ["Ga", 0.6771, 0.3333, 0.0003], ["Ga", 0.8394, 0.667, 0.0003], ["Ga", 0.8278, 0.1828, 0.9959], ["N", 0.1687, 0.6627, 0.0111], ["N", 0.3293, 0.0018, 0.0141], ["N", 0.1615, 0.168, 0.0105], ["N", 0.3419, 0.4979, 0.012], ["N", 0.4991, 0.8334, 0.0138], ["N", 0.503, 0.3291, 0.0137], ["N", 0.6761, 0.6802, 0.0136], ["N", 0.8317, 0.0088, 0.0126], ["N", 0.6667, 0.1659, 0.017], ["N", 0.8332, 0.5033, 0.0159], ["N", 0.0062, 0.8344, 0.014], ["N", 0.9989, 0.3364, 0.0131], ["Ga", 0.1669, 0.6661, 0.0537], ["Ga", 0.332, 0.0002, 0.0549], ["Ga", 0.1651, 0.1667, 0.0534], ["Ga", 0.3342, 0.4994, 0.0539], ["Ga", 0.5007, 0.8328, 0.0547], ["Ga", 0.5009, 0.3319, 0.0547], ["Ga", 0.6691, 0.6699, 0.0546], ["Ga", 0.8322, 0.0018, 0.0534], ["Ga", 0.6683, 0.1673, 0.0561], ["Ga", 0.8331, 0.5004, 0.0557], ["Ga", 0.001, 0.8334, 0.0546], ["Ga", 0.9984, 0.3324, 0.0541], ["N", 0.0, 0.5, 0.0681], ["N", 0.1667, 0.8333, 0.0681], ["N", 0.0, 0.0, 0.0681], ["N", 0.1667, 0.3333, 0.0681], ["N", 0.3333, 0.6667, 0.0681], ["N", 0.3333, 0.1667, 0.0681], ["N", 0.5, 0.5, 0.0681], ["N", 0.6667, 0.8333, 0.0681], ["N", 0.5, 0.0, 0.0681], ["N", 0.6667, 0.3333, 0.0681], ["N", 0.8333, 0.6667, 0.0681], ["N", 0.8333, 0.1667, 0.0681], ["Ga", 0.0, 0.5, 0.1093], ["Ga", 0.1667, 0.8333, 0.1093], ["Ga", 0.0, 0.0, 0.1093], ["Ga", 0.1667, 0.3333, 0.1093], ["Ga", 0.3333, 0.6667, 0.1093], ["Ga", 0.3333, 0.1667, 0.1093], ["Ga", 0.5, 0.5, 0.1093], ["Ga", 0.6667, 0.8333, 0.1093], ["Ga", 0.5, 0.0, 0.1093], ["Ga", 0.6667, 0.3333, 0.1093], ["Ga", 0.8333, 0.6667, 0.1093], ["Ga", 0.8333, 0.1667, 0.1093], ["N", 0.1667, 0.6667, 0.1228], ["N", 0.3333, 1.0, 0.1228], ["N", 0.1667, 0.1667, 0.1228], ["N", 0.3333, 0.5, 0.1228], ["N", 0.5, 0.8333, 0.1228], ["N", 0.5, 0.3333, 0.1228], ["N", 0.6667, 0.6667, 0.1228], ["N", 0.8333, 1.0, 0.1228], ["N", 0.6667, 0.1667, 0.1228], ["N", 0.8333, 0.5, 0.1228], ["N", 0.0, 0.8333, 0.1228], ["N", 1.0, 0.3333, 0.1228], ["Ga", 0.1667, 0.6667, 0.164], ["Ga", 0.3333, 1.0, 0.164], ["Ga", 0.1667, 0.1667, 0.164], ["Ga", 0.3333, 0.5, 0.164], ["Ga", 0.5, 0.8333, 0.164], ["Ga", 0.5, 0.3333, 0.164], ["Ga", 0.6667, 0.6667, 0.164], ["Ga", 0.8333, 1.0, 0.164], ["Ga", 0.6667, 0.1667, 0.164], ["Ga", 0.8333, 0.5, 0.164], ["Ga", 0.0, 0.8333, 0.164], ["Ga", 1.0, 0.3333, 0.164], ["N", 0.0, 0.5, 0.1774], ["N", 0.1667, 0.8333, 0.1774], ["N", 0.0, 0.0, 0.1774], ["N", 0.1667, 0.3333, 0.1774], ["N", 0.3333, 0.6667, 0.1774], ["N", 0.3333, 0.1667, 0.1774], ["N", 0.5, 0.5, 0.1774], ["N", 0.6667, 0.8333, 0.1774], ["N", 0.5, 0.0, 0.1774], ["N", 0.6667, 0.3333, 0.1774], ["N", 0.8333, 0.6667, 0.1774], ["N", 0.8333, 0.1667, 0.1774], ["Ga", 0.0, 0.5, 0.2186], ["Ga", 0.1667, 0.8333, 0.2186], ["Ga", 0.0, 0.0, 0.2186], ["Ga", 0.1667, 0.3333, 0.2186], ["Ga", 0.3333, 0.6667, 0.2186], ["Ga", 0.3333, 0.1667, 0.2186], ["Ga", 0.5, 0.5, 0.2186], ["Ga", 0.6667, 0.8333, 0.2186], ["Ga", 0.5, 0.0, 0.2186], ["Ga", 0.6667, 0.3333, 0.2186], ["Ga", 0.8333, 0.6667, 0.2186], ["Ga", 0.8333, 0.1667, 0.2186], ["N", 0.1667, 0.6667, 0.2321], ["N", 0.3333, 1.0, 0.2321], ["N", 0.1667, 0.1667, 0.2321], ["N", 0.3333, 0.5, 0.2321], ["N", 0.5, 0.8333, 0.2321], ["N", 0.5, 0.3333, 0.2321], ["N", 0.6667, 0.6667, 0.2321], ["N", 0.8333, 1.0, 0.2321], ["N", 0.6667, 0.1667, 0.2321], ["N", 0.8333, 0.5, 0.2321], ["N", 0.0, 0.8333, 0.2321], ["N", 1.0, 0.3333, 0.2321], ["H", 0.3333, 1.0, 0.2535], ["H", 0.1667, 0.1667, 0.2535], ["H", 0.3333, 0.5, 0.2535], ["H", 0.5, 0.8333, 0.2535], ["H", 0.6667, 0.6667, 0.2535], ["H", 0.6667, 0.1667, 0.2535], ["H", 0.8333, 0.5, 0.2535], ["H", 0.0, 0.8333, 0.2535], ["H", 1.0, 0.3333, 0.2535], ["O", 0.0489, 0.7339, 0.6758], ["O", 0.3668, 0.7252, 0.72], ["O", 0.6173, 0.7181, 0.7381], ["O", 0.8895, 0.6539, 0.6275], ["Si", 0.0913, 0.7966, 0.7071], ["O", 0.9932, 0.7764, 0.9037], ["N", 0.688, 0.1724, 0.7784], ["O", 0.4566, 0.3869, 0.8244], ["Si", 0.0265, 0.6751, 0.7626], ["O", 0.4643, 0.4431, 0.6318], ["N", 0.6662, 0.846, 0.9571], ["O", 0.6098, 0.5974, 0.7897], ["O", 0.7732, 0.6908, 0.9324], ["O", 0.9809, 0.4062, 0.6545], ["Si", 0.3838, 0.0545, 0.8332], ["Ta", 0.7136, 0.2491, 0.8135], ["Ta", 0.7509, 0.7639, 0.7738], ["Si", 0.4669, 0.7981, 0.6365], ["Si", 0.5624, 0.4378, 0.7983], ["Si", 0.6665, 0.5278, 0.9394], ["Si", 0.9708, 0.9797, 0.7234], ["O", 0.9804, 0.6655, 0.8247], ["Si", 0.6946, 0.0503, 0.6473], ["O", 0.8871, 0.9518, 0.753], ["Si", 0.8116, 0.8708, 0.6743], ["O", 0.4498, 0.5735, 0.6947], ["O", 0.0711, 0.5428, 0.9257], ["N", 0.4996, 0.4496, 0.9278], ["O", 0.5509, 0.1064, 0.8334], ["N", 0.8721, 0.9486, 0.9122], ["O", 0.3812, 0.7097, 0.7785], ["O", 0.96, 0.5226, 0.7785], ["O", 0.1575, 0.7799, 0.7829], ["Si", 0.3704, 0.6603, 0.6898], ["O", 0.034, 0.293, 0.9127], ["Si", 0.0057, 0.7808, 0.6464], ["O", 0.2778, 0.4928, 0.9122], ["O", 0.3217, 0.3501, 0.7297], ["O", 0.2302, 0.8575, 0.9606], ["Si", 0.5093, 0.7671, 0.9398], ["O", 0.434, 0.1869, 0.7276], ["O", 0.6509, 0.996, 0.7306], ["Si", 0.2151, 0.2678, 0.7038], ["O", 0.1087, 0.3169, 0.6916], ["O", 0.5217, 0.0447, 0.9674], ["Si", 0.1508, 0.7533, 0.8172], ["O", 0.4382, 0.4879, 0.8727], ["N", 0.1832, 0.3458, 0.6355], ["N", 0.7117, 0.4313, 0.808], ["O", 0.8929, 0.2911, 0.8225], ["O", 0.4923, 0.3496, 0.77], ["O", 0.2649, 0.8894, 0.8351], ["O", 0.3033, 0.9905, 0.9058], ["Ta", 0.4855, 0.8362, 0.7491], ["Si", 0.9429, 0.9399, 0.8288], ["O", 0.1477, 0.4033, 0.9624], ["Si", 0.3703, 0.4482, 0.8415], ["O", 0.3527, 0.1082, 0.8041], ["O", 0.4087, 0.9533, 0.7522], ["O", 0.2098, 0.021, 0.7593], ["Si", 0.2709, 0.0928, 0.8875], ["Si", 0.597, 0.6203, 0.7102], ["O", 0.4054, 0.5912, 0.8251], ["N", 0.548, 0.9737, 0.6283], ["O", 0.6518, 0.5091, 0.9731], ["O", 0.6501, 0.8937, 0.7783], ["Si", 0.2964, 0.6005, 0.8038], ["O", 0.5583, 0.7331, 0.6225], ["O", 0.7438, 0.3562, 0.6268], ["O", 0.3861, 0.6705, 0.9612], ["Si", 0.9619, 0.8958, 0.8897], ["O", 0.5311, 0.6902, 0.9123], ["Si", 0.3277, 0.0273, 0.7376], ["O", 0.8984, 0.1371, 0.9602], ["Si", 0.7127, 0.2909, 0.9377], ["Si", 0.3202, 0.3114, 0.6435], ["O", 0.0699, 0.6783, 0.7303], ["Si", 0.2015, 0.0696, 0.7913], ["Ta", 0.8778, 0.1297, 0.9233], ["O", 0.9805, 0.8414, 0.7177], ["O", 0.8296, 0.1706, 0.6267], ["Ta", 0.9575, 0.6256, 0.9294], ["O", 0.298, 0.1717, 0.6281], ["O", 0.7243, 0.1793, 0.6688], ["O", 0.3373, 0.1853, 0.9604], ["O", 0.207, 0.6474, 0.8231], ["O", 0.4584, 0.8676, 0.9242], ["N", 0.8791, 0.6891, 0.7724], ["O", 0.9543, 0.2042, 0.7733], ["Si", 0.4616, 0.3415, 0.7367], ["O", 0.1757, 0.199, 0.7909], ["O", 0.7157, 0.7138, 0.6868], ["Ta", 0.0656, 0.2693, 0.8083], ["O", 0.5911, 0.4759, 0.7204], ["O", 0.7374, 0.9372, 0.6555], ["O", 0.1186, 0.1155, 0.7176], ["O", 0.1834, 0.45, 0.7913], ["O", 0.8963, 0.852, 0.8583], ["O", 0.9638, 0.0939, 0.8303], ["Ta", 0.7696, 0.0743, 0.7623], ["Si", 0.8702, 0.57, 0.7995], ["N", 0.7691, 0.4622, 0.9253], ["O", 0.3599, 0.1348, 0.859], ["O", 0.2245, 0.565, 0.6743], ["O", 0.1449, 0.8689, 0.6282], ["O", 0.3119, 0.7135, 0.6235], ["O", 0.9358, 0.8775, 0.6551], ["O", 0.312, 0.2784, 0.6772], ["O", 0.4639, 0.7941, 0.6704], ["O", 0.3142, 0.2281, 0.9066], ["O", 0.5379, 0.2206, 0.9301], ["Si", 0.8093, 0.8494, 0.943], ["O", 0.247, 0.9305, 0.7103], ["Si", 0.4193, 0.2729, 0.933], ["Si", 0.126, 0.4064, 0.6628], ["Si", 0.1391, 0.4385, 0.9304], ["O", 0.8099, 0.8446, 0.809], ["O", 0.2035, 0.3428, 0.8401], ["O", 0.9573, 0.6497, 0.9673], ["Ta", 0.3864, 0.9726, 0.94], ["Si", 0.4333, 0.5259, 0.9051], ["O", 0.7429, 0.186, 0.9175], ["Si", 0.8224, 0.3003, 0.6458], ["N", 0.7823, 0.3102, 0.97], ["O", 0.8687, 0.9826, 0.6996], ["O", 0.109, 0.0309, 0.8816], ["O", 0.9318, 0.8963, 0.9656], ["O", 0.0792, 0.9512, 0.8118]]}, "definitions": "The barrier for holes is the channel's valence edge less the insulator's, and that for electrons is the insulator's conduction edge less the channel's. By our own rule, the glass's valence edge passes over one filled level for every 20 anions, which in oxides usually puts it 0.2 to 0.7 eV under the highest, and with nitrogen can put it further. Its conduction edge passes over up to as many empty levels that are spread over fewer than ten atoms.", "run_times": ["r²SCAN and HSE06 on the channel's crystal (4 atoms): 11 s on 16 vCPUs (Intel Xeon).", "melt, quench and vibrations of the glass with PET-MAD, 6 runs (120 atoms): 2,368 to 2,620 s each on 4 vCPUs (AMD EPYC).", "r²SCAN relaxation of the glass in the DFT code, 6 runs (120 atoms): 159 to 442 s each on 16 vCPUs (AMD EPYC, Intel Xeon).", "levels of the glass in the DFT code, once with HSE06 and twice with dielectric-dependent PBE0, 6 runs (120 atoms): 275 to 693 s each on 16 vCPUs (AMD EPYC, Intel Xeon).", "melt and quench of the insulator on the channel with PET-MAD, 10 runs (296 atoms): 1,007 to 1,860 s each on 16 vCPUs (AMD EPYC, Intel Xeon).", "r²SCAN relaxation of the stack in the DFT code, 10 runs (386 atoms): 314 to 884 s each on 16 vCPUs (AMD EPYC, Intel Xeon)."]}